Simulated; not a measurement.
{"material": "amorphous Si₆₀Al₃₂Zr₈ oxynitride with 51% N", "nominal_atomic_percent": {"Al": 12.98, "N": 30.32, "O": 29.13, "Si": 24.33, "Zr": 3.24}, "how_its_cells_were_made": "The learned potential PET-MAD-S 1.6 cooled 6 melts of about 99 atoms (starting temperature 3700 to 4200 K) at 82 to 93 K/ps, with its pressure corrected to DFT's, to 45% of their starting temperature, and then to 300 K in a few ps. VASP, in r²SCAN+rVV10 without spin, then relaxed each glass's atoms and volume at 0 K. Springs kept the hot anions from pairing. So fast a quench leaves more disorder than a real glass has, and the composition may really crystallise or unmix.", "cell": "Number 4 of 6. One cell's values scatter about the glass's.", "atoms_in_the_cell": {"Al": 13, "N": 29, "O": 28, "Si": 23, "Zr": 3}, "structure": {"method": "A learned potential's quench, last relaxed in r²SCAN+rVV10 by our DFT code.", "cubic_cell_side_angstrom": 10.251, "positions_angstrom": {"Al": [[2.09, 1.22, 3.03], [7.14, 3.04, 2.3], [1.11, 8.45, 1.96], [4.08, 9.3, 9.21], [4.27, 9.64, 4.43], [3.09, 6.64, 5.14], [8.43, 7.12, 7.0], [6.98, 5.04, 6.03], [2.32, 4.35, 3.65], [6.14, 1.52, 4.27], [4.23, 4.48, 7.1], [4.0, 2.34, 0.17], [10.22, 5.29, 7.28]], "N": [[6.44, 4.8, 1.77], [9.85, 6.69, 5.91], [2.53, 2.64, 4.19], [2.49, 1.49, 9.63], [0.38, 3.56, 8.08], [5.75, 10.12, 3.21], [8.38, 5.15, 7.37], [6.56, 6.92, 6.68], [3.59, 2.73, 7.18], [0.19, 1.58, 2.99], [6.33, 1.76, 1.24], [6.23, 5.61, 4.47], [9.38, 1.0, 7.56], [0.1, 2.33, 0.44], [1.71, 1.26, 6.59], [4.45, 7.86, 4.78], [4.56, 1.08, 5.31], [6.98, 7.78, 1.63], [6.56, 5.58, 9.34], [4.79, 9.54, 0.68], [9.29, 0.07, 5.0], [7.94, 3.05, 9.36], [6.07, 3.88, 7.17], [5.77, 8.22, 9.06], [4.65, 6.63, 0.66], [3.79, 5.2, 2.83], [0.49, 8.25, 3.7], [8.51, 8.54, 8.19], [0.85, 6.44, 8.46]], "O": [[2.27, 7.71, 6.32], [9.21, 6.1, 3.26], [0.09, 7.3, 0.88], [2.53, 10.07, 4.1], [4.4, 4.0, 0.06], [2.65, 7.69, 2.08], [1.54, 10.24, 1.51], [7.46, 0.22, 9.61], [0.18, 10.04, 9.69], [5.42, 1.85, 9.19], [7.15, 1.72, 5.78], [7.8, 1.76, 3.45], [4.27, 6.03, 7.96], [3.91, 0.19, 7.87], [2.69, 8.31, 9.02], [5.77, 3.17, 3.59], [1.11, 4.05, 2.39], [6.45, 10.06, 7.25], [2.14, 5.66, 0.54], [0.7, 9.04, 7.44], [8.48, 9.73, 2.51], [3.51, 5.02, 5.63], [9.75, 4.99, 10.22], [3.79, 1.51, 1.82], [9.61, 2.66, 5.77], [8.76, 3.73, 2.05], [1.56, 5.9, 4.29], [7.16, 8.2, 4.37]], "Si": [[3.26, 6.3, 1.58], [9.71, 3.39, 9.53], [6.91, 1.72, 9.93], [8.7, 1.27, 6.0], [5.4, 4.79, 3.23], [9.09, 0.7, 3.42], [5.47, 5.16, 0.38], [5.17, 0.55, 1.72], [7.12, 8.92, 2.9], [3.09, 2.03, 5.59], [0.3, 2.22, 7.05], [7.05, 9.3, 8.51], [0.76, 6.16, 10.13], [7.25, 4.32, 8.38], [5.99, 7.24, 5.03], [10.24, 2.97, 2.07], [1.08, 0.91, 0.2], [5.62, 8.03, 0.63], [5.71, 6.69, 8.2], [1.73, 7.76, 7.86], [9.71, 9.74, 8.28], [0.09, 6.71, 4.3], [2.79, 1.4, 7.97]], "Zr": [[0.91, 9.35, 5.3], [5.55, 1.61, 7.11], [8.35, 5.95, 1.58]]}}, "density": {"method": "The volume that VASP's r²SCAN+rVV10 gave after the learned potential's quench.", "known_error": "It was 4% from the measured density (root mean square) in 45 oxide glasses and dense films.", "g_per_cm3": 3.27}, "thermal_conductivity": {"method": "Calculated by the harmonic theory of Allen and Feldman, in r²SCAN+rVV10 without spin, by our plane-wave PAW DFT code. That relaxed the cell's atoms again at its volume, to 0.003 eV/Å, and found its force constants by perturbation theory, at 500 eV and Γ. They were interpolated to 4×4×4 wavevectors, with the long-ranged forces of the Born charges. A mode's diffusivity sums its couplings to the others by the heat flux, and we gave that sum's delta function a Gaussian's standard deviation of 1.7 meV, which is four spacings of the lower half of the modes. The modes have Bose–Einstein statistics, and the structure is frozen at every temperature. Anharmonicity, the long free paths of sound waves, any electrons' heat and a film's interfaces are left out.", "known_error": "It usually reads low, and it failed its check on films. For about 55 bulk oxide glasses at room temperature, it gave a median 0.8 of the measured value, and 0.65 to 1.1 for eight in ten. About a quarter of those were measured as diffusivities, which we multiplied by our own heat capacities. For 19 oxide and nitride films the median was 0.8 too, but that range was 0.5 to 1.6, and it predicted the changes between one laboratory's films no better than assuming none. In–Zn and In–Ga–Zn oxides read 0.45 to 0.75, and no oxide of Hf or Zr could be checked. Other temperatures are nearly unchecked, and the cold values can be much lower still, as Si₃N₄'s was at 100 K.", "cautions": ["Some of these results are doubtful; see the notes after them."], "at_300_k_w_per_m_k": 1.19, "along_x_y_and_z_at_300_k_w_per_m_k": [1.12, 1.24, 1.22], "by_temperature_w_per_m_k": {"100 K": 0.455, "150 K": 0.72, "200 K": 0.925, "250 K": 1.08, "300 K": 1.19, "400 K": 1.35, "500 K": 1.44, "600 K": 1.5}, "notes_on_the_results": {"cautions": ["In this cell, halving or doubling the Gaussian changes the value at 100 K by 14%."]}}, "dielectric_response": {"method": "Perturbation theory in r²SCAN+rVV10 by our DFT code, on a shifted 2×2×2 mesh, with the ions' part from the harmonic modes at Γ. One soft mode can dominate that part in a cell.", "known_error": "These weren't themselves checked against measurements. In 356 oxide cells both constants were a median 2% above those of a method in VASP, whose static constant erred by about 25% against measured oxides. That one was 1.6 to 1.8 times too high for five of nine films with much La or Zr, and only 0.4 to 0.6 of the four highest measured constants, those of Nb₂O₅, SrTa₂O₆, LaLuO₃ and a bismuth borate.", "electronic_dielectric_constant": 3.64, "static_dielectric_constant": 8.98, "mean_born_charges_e": {"Al": 2.87, "N": -2.36, "O": -2.01, "Si": 3.21, "Zr": 4.57}}, "run_times": ["r²SCAN+rVV10 relaxation, perturbation theory with a field and Allen–Feldman sums in our DFT code (96 atoms): 373 s on 16 vCPUs (AMD EPYC)."]}